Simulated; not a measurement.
{"formula": "Ag2AmBr8", "space_group": "C2/m", "property": "relaxed structure and formation energy", "method": {"name": "r²SCAN+rVV10", "program": "dft", "known_error": "On compounds of Pa to Cm in our tests, with or without rVV10, it missed over 50 measured formation enthalpies by 0.07 to 0.08 eV per atom and 147 volumes by 2.2% on average."}, "notes": ["DFT took every step of the relaxation. No distortion of lower symmetry was looked for, except any that an order of spins or orbitals brings, so the crystal may be unstable against one.", "The values with spin–orbit coupling rest on a further run, with no atom moved and the spins started along c. All the others leave it out. With Pa to Cm we haven't tested the coupling's effect on the formation energy against measurement, and it can differ much between functionals and between programs.", "The hull is built from a list of measured and predicted phases of these elements, in the same method. Most of those were relaxed by a learned potential and then loosely by DFT, which in a few left the potential's cell as it was.", "In our tests the cohesive energies of 22 transition metals missed by 0.4 eV per atom on average, and a compound carries its elements' errors in proportion.", "In our tests the cohesive energies of Th to Cm missed by up to 1 eV per atom.", "The density takes Am's mass number as 243.", "A label such as Br1 counts that element's sites, in the structure's order.", "Our list of phases has no other structure of this formula, so none was compared.", "Nearly all the compounds of Am from which the hull is built are copies of like elements' compounds, so a missing competing phase is likelier than usual.", "A partly filled 5f shell has several states in r²SCAN, and a calculation can end in one that is up to 0.1 eV per atom above the lowest, with another gap and another ranking of the magnetic orders. In our tests against measurement, r²SCAN bound trivalent americium too weakly, by about 0.8 eV for each Am atom, and tetravalent by 0.4. So it can make americium divalent where it really isn't.", "The moments on americium are the spins alone, without the orbital moment. In trivalent americium, the usual kind, the orbital moment cancels the spin, so americium may really have no moment.", "Americium has no stable isotope, so this crystal is radioactive.", "Its gap is called direct or indirect in the zone of the magnetic cell, which is twice as large as the crystal's primitive cell and folds its bands. r²SCAN puts the filled 5f levels of americium too high and the empty ones too low, so the real gap may be much wider than r²SCAN's, as it was by 1.5 to 2 eV in our tests of three dioxides.", "r²SCAN+rVV10 can choose the wrong magnetic order, or give one to a crystal that really has none."], "values": {"formation_energy_eV_per_atom": -0.746, "energy_above_hull_meV_per_atom": 93, "cohesive_energy_eV_per_atom": 2.64, "band_gap_eV": 0.22, "gap_is_direct": false, "least_direct_gap_eV": 0.25, "density_g_per_cm3": 5.02, "volume_Å3_per_atom": 33.0, "magnetic_order": "antiferromagnetic", "kind_of_order_is_decided_in_this_method": true, "net_moment_μB_per_formula_unit": 0.0, "formation_energy_with_spin_orbit_eV_per_atom": -0.767, "band_gap_with_spin_orbit_eV": 0.24, "dimensions_of_bonding": 2, "is_polar": false, "nearest_neighbours_Å": {"Br–Br": 2.36, "Ag–Br": 2.59, "Am–Br": 2.76}, "neighbours": {"Ag": "4 Br (1 at 2.59, 2 at 2.62 and 1 at 2.89 Å) and 1 Ag at 3.03 Å [AgBr₄, with angles of 72, 100, 102 and 129°]", "Am": "6 Br (4 at 2.76 and 2 at 2.86 Å) [AmBr₆ octahedron, angles 85 to 95°]", "Br1": "1 Ag at 2.59 Å and 1 Am at 2.86 Å", "Br2": "1 Br at 2.36 Å and 1 Ag at 2.89 Å (Br–Br–Ag 136°)", "Br3": "1 Ag at 2.62 Å and 1 Am at 2.76 Å"}, "shortest_distances_of_other_pairs_Å": {"Ag–Am": 3.52}, "lowest_mixture_of_other_formulas": [{"formula": "Ag3Br4", "space_group": "C2/m", "share_of_atoms": 0.424, "formation_energy_eV_per_atom": -0.397, "structure_is_by_analogy": true}, {"formula": "AmBr3", "space_group": "Cmcm", "share_of_atoms": 0.364, "formation_energy_eV_per_atom": -1.842, "structure_is_by_analogy": true}, {"formula": "Br2", "share_of_atoms": 0.212}], "energy_above_that_mixture_meV_per_atom": 93}, "structure": {"cell": {"a": 10.913, "b": 10.539, "c": 6.738, "beta": 110.46}, "sites": [["Ag", "4i", 0.1471, 0, 0.6112], ["Am", "2a", 0, 0, 0], ["Br", "4i", 0.254, 0, 0.3232], ["Br", "4i", 0.4279, 0, 0.8228], ["Br", "8j", 0.084, 0.193, 0.801]], "relaxed_in": "r²SCAN+rVV10", "before_relaxation": {"source": "a guess, made by putting other elements into another crystal's structure, with its cell estimated from like compounds, by learned potentials and a fit to DFT's volumes", "space_group": "C2/m", "cell": {"a": 11.319, "b": 11.616, "c": 6.931, "beta": 113.01}, "sites": [["Ag", "4i", 0.1477, 0, 0.629], ["Am", "2a", 0, 0, 0], ["Br", "4i", 0.2391, 0, 0.3388], ["Br", "4i", 0.4318, 0, 0.8245], ["Br", "8j", 0.0843, 0.1735, 0.8114]]}}, "notes_on_the_results": {"notes": ["Through its 4 Br, Ag shares an edge with 1 Am, and a corner with 1 Am. Through its 6 Br, Am shares edges with 2 Ag, and corners with 2 Ag.", "The strongest bonds, judged by their lengths, form layers, and the shortest contact between those is Br–Br at 3.68 Å.", "The formation energy is relative to fcc Ag, double hcp Am (antiferromagnetic in r²SCAN+rVV10, unlike the real metal) and solid Br₂.", "Spin–orbit coupling changes the gap by at most a third, and on average narrows the direct gaps by under a third of the least one, so the bands are taken not to be inverted by it."]}, "run_times": {"relaxation_and_ground_state": ["r²SCAN+rVV10 single point, 3 runs (11 atoms, spin-polarised): from 63 s (40 k-points, light settings) to 1.9 min (24 k-points) on 4 vCPUs (Intel Xeon), summing to 4.1 min.", "r²SCAN+rVV10 single point, 15 runs (spin-polarised): from 16 s (22 atoms, 24 k-points, light settings) to 63 s (22 atoms, 32 k-points, light settings) on 16 vCPUs, summing to 8.0 min.", "r²SCAN+rVV10 relaxation, 5 runs (spin-polarised): from 29 s (11 atoms, 48 k-points, 2 steps) to 4.7 min (11 atoms, 48 k-points, 14 steps) on 16 vCPUs, summing to 11 min.", "r²SCAN+rVV10 single point with band energies, 3 runs (22 atoms, spin-polarised): from 31 s (24 k-points, bands at 11 k-points) to 77 s (72 k-points, bands at 118 k-points) on 16 vCPUs (AMD EPYC), summing to 2.9 min.", "r²SCAN+rVV10+SOC single point with band energies, 2 runs (22 atoms, 24 k-points): 13 min (bands at 11 k-points) and 2.7 h (with a search for the band edges over many further k-points) on 16 vCPUs (Intel Xeon).", "Together these used 53 vCPU-hours."]}}